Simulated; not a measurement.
{"formula": "Li2Sr6Cr2ON8", "space_group": "P-1", "property": "lattice thermal conductivity", "of": {"temperature_K": 300}, "method": {"name": "the phonons' Boltzmann equation with three-phonon, four-phonon and isotope scattering, and wave-like tunnelling between branches, on forces from r²SCAN", "program": "The DFT code, phono3py 4.13 and FourPhonon 1.3, with our own scripts for the force constants", "known_error": "Our test against measurement left out runs that failed such a check."}, "notes": ["An element's sites are numbered in the order in which the structure lists them.", "Wavevectors q are in the reciprocal axes of the conventional cell.", "The remaining notes are on the crystal's structure and ground state.", "The gap in r²SCAN is typically 20 to 30% too narrow, by our tests."], "caution": "Some of these results are doubtful; see the notes after them.", "structure": {"cell": {"a": 6.146, "b": 6.823, "c": 7.523, "alpha": 82.3, "beta": 75.16, "gamma": 70.02}, "sites": [["Li", "2i", 0.2746, 0.9906, 0.0912], ["Sr", "2i", 0.2008, 0.6886, 0.4665], ["Sr", "2i", 0.206, 0.6357, 0.929], ["Sr", "2i", 0.299, 0.1197, 0.6986], ["Cr", "2i", 0.2878, 0.2875, 0.2505], ["O", "1a", 0, 0, 0], ["N", "2i", 0.0348, 0.5096, 0.2656], ["N", "2i", 0.214, 0.0696, 0.3562], ["N", "2i", 0.4217, 0.2444, 0.0208], ["N", "2i", 0.4859, 0.3191, 0.3647]], "relaxed_in": "r²SCAN", "starting_structure": "a measured one from the Crystallography Open Database"}, "values": {"conductivity_W_per_m_K": null}, "ground_state": {"method": "r²SCAN", "program": "dft", "energy_above_hull_meV_per_atom": 0, "magnetic_order": "none"}, "notes_on_the_results": {"notes": ["The conductivity isn't settled, since the mesh of phonons is too coarse for it.", "The solution itself came to 1.67 W/(m K), as a mean over directions. That and the figures below may be far off, and count as no values. The force constants were fitted to the forces in 142 randomly displaced supercells, with Born charges found by perturbation theory with r²SCAN.", "By direction, the solution came to 1.68 W/(m K) along a, 1.73 along b and 1.52 along c, and its principal values are 1.47, 1.62 and 1.94. The lowest lies 21° from the normal to a and b.", "The heat capacity is 2.13 MJ/(m³ K). In displacements as large as classical thermal motion's, the cubic forces are 15% of the harmonic ones. The strongest bonds set that figure, which says little of a loosely held atom. Over all the modes, most of which carry little heat, the phonons' widths are on average 4.2% of their frequencies, and would be 2.6% without four-phonon scattering. Four-phonon collisions make 19% of the scattering of those that carry the heat.", "Half of the heat is carried by phonons below 49 cm⁻¹, and nine tenths below 242, in a spectrum that reaches 860 and whose widest gap runs from 572 to 730. Half is carried by free paths of over 21 nm, in modes that hold 0.37% of the heat capacity. Half is carried by phonons that are faster than 3.1 km/s, and half by those that live longer than 5.9 ps. These medians follow whichever modes still carry the heat, so more scattering can raise them.", "By frequency, in steps of 50 cm⁻¹ from zero, the shares of the heat are 52, 24, 7, 5, 3, 2, 0, 0 and 2%, with 5% above 450. By branch, counted from the lowest at each wavevector, the first 6 carry 20, 32, 19, 2, 2 and 2%, and the other 51 together 24%.", "These are the 8 modes with the largest shares of the heat on this mesh of 343 wavevectors, each with its number of equivalent wavevectors, its frequency, speed and lifetime, and their joint share: branch 3 at q = (0, 1/7, 0), ×2, 47 cm⁻¹, 6.0 km/s, 13 ps, 5.2%; branch 1 at q = (0, 1/7, 0), ×2, 25 cm⁻¹, 3.3 km/s, 34 ps, 4.3%; branch 2 at q = (0, 0, 1/7), ×2, 24 cm⁻¹, 3.6 km/s, 33 ps, 4.1%; branch 2 at q = (1/7, 1/7, 1/7), ×2, 34 cm⁻¹, 3.3 km/s, 26 ps, 3.2%; branch 2 at q = (1/7, 1/7, 0), ×2, 31 cm⁻¹, 3.4 km/s, 22 ps, 3.0%; branch 2 at q = (1/7, 0, 0), ×2, 29 cm⁻¹, 3.4 km/s, 18 ps, 2.5%; branch 2 at q = (0, 1/7, 0), ×2, 27 cm⁻¹, 3.4 km/s, 16 ps, 2.2%; branch 3 at q = (1/7, 0, 0), ×2, 48 cm⁻¹, 5.4 km/s, 6.0 ps, 2.1%. The modes nearest Γ also stand for the longer waves that the mesh misses, so their shares, and those of the lowest frequencies, depend on the mesh. The four-phonon rates are sampled at random, so the lifetime and share of a mode that is scattered mostly that way can be far off.", "It would be 28% higher without four-phonon scattering, the same with one isotope of each element, and the same by relaxation times, which treat every collision as resisting the flow. Tunnelling between modes gives 20% of it, or 0.33 W/(m K), which is left out of the shares of the heat above. Our own correction for the longest sound waves, which phono3py's mesh samples poorly, gives 16% of the conductivity. In grains of 100 nm, whose walls scatter every phonon, it is 1.35 W/(m K), or 81% as much. That includes 0.33 W/(m K) of tunnelling, which was calculated again with the walls' scattering added to the modes' widths. Of the heat in those grains, tunnelling aside, half is carried below 59 cm⁻¹ and nine tenths below 275, and the lowest three branches carry 61%. With tunnelling, the conductivity within such a grain is 1.39 W/(m K) along a, 1.33 along b and 1.24 along c. Tunnelling isn't calculated again for the mean values without four-phonon scattering and with one isotope of each element, but is held at 0.33 W/(m K).", "By the fitted force constants, the lowest optical mode at Γ is 67 cm⁻¹, moving the atoms mostly along c, with 82% of its kinetic energy on Sr (68% on Sr3); and the lowest mode of the waves that double the cell, at q = (0, 0, 1/2), is 59 cm⁻¹, moving the atoms mostly along a, with 85% of its kinetic energy on Sr (53% on Sr3 and 29% on Sr1). A mode can be low because its atoms are heavy, so these shares needn't show which atom is held most loosely.", "At 300 K its phonons are strongly damped. Heat then also shifts their frequencies, which is left out, and can change the value by a third or more.", "A separate calculation of its harmonic spectrum, by frozen waves, found no imaginary mode at its own wavevectors."]}, "run_times": {"this_property": ["Drawing of randomly displaced supercells: 3 s on 4 vCPUs (AMD EPYC).", "r²SCAN single point, 120 runs: from 11 s (95 atoms, 2 k-points) to 48 s (95 atoms, 2×2×2 k-mesh) on 16 vCPUs (Intel Xeon), summing to 41 min.", "r²SCAN single point, 26 runs: from 24 s to 35 s (both of those: 57 atoms, 4 k-points) on 4 vCPUs (Intel Xeon), summing to 13 min.", "r²SCAN DFPT permittivity and Born charges with their ground state (19 atoms, 60 k-points, further k-points of its own for the field's response): 18 s on 16 vCPUs (AMD EPYC).", "phono3py and FourPhonon, phonon Boltzmann transport with three-phonon scattering and randomly sampled four-phonon processes, after a fit of force constants to given forces (19 atoms, 343 three-phonon q-points): 12 min on 16 vCPUs (AMD EPYC).", "Together these used 15 vCPU-hours."]}}